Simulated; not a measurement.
{"formula": "Y4Au10Cd3", "space_group": "Cmce", "property": "electric field gradients and quadrupole couplings", "method": {"name": "r²SCAN", "program": "dft", "known_error": "These runs use's own PAW data, which differ from the ground state's."}, "notes": ["The gradients are for atoms at rest. Vzz is the tensor's principal value of largest size. A coupling is the size of eQVzz/h, for the isotope's tabulated quadrupole moment Q (Stone, IAEA, INDC(NDS)-0833, 2021). A site's number counts its element's sites in the structure's order.", "Spin–orbit coupling is left out, which can move the gradients at and beside Au. In our tests it moved some heavy elements' by next to nothing, and Bi's in Bi₂Se₃ by over half."], "caution": "Some of these results are doubtful; see the notes after them.", "values": {"sites": {"Y1": {"Vzz_1e21_V_per_m2": 2.85, "asymmetry": 0.62}, "Y2": {"Vzz_1e21_V_per_m2": -3.04, "asymmetry": 0.05}, "Au1": {"Vzz_1e21_V_per_m2": 8.41, "asymmetry": 0.32, "Vzz_axis": "along its bonds to Au and Y", "isotope": "197Au", "quadrupole_coupling_size_MHz": 111, "highest_NQR_line_MHz": 56.6}, "Au2": {"Vzz_1e21_V_per_m2": 6.34, "asymmetry": 0.77, "Vzz_axis": "at 68° to its shortest bond (to Au)", "isotope": "197Au", "quadrupole_coupling_size_MHz": 83.8, "highest_NQR_line_MHz": 45.8}, "Au3": {"Vzz_1e21_V_per_m2": -8.69, "asymmetry": 0.32, "Vzz_axis": "at 58° to its shortest bond (to Cd)", "isotope": "197Au", "quadrupole_coupling_size_MHz": 115, "highest_NQR_line_MHz": 58.4}, "Cd1": {"Vzz_1e21_V_per_m2": -5.89, "asymmetry": 0.12}, "Cd2": {"Vzz_1e21_V_per_m2": 1.56, "asymmetry": 0.71}}}, "structure": {"cell": {"a": 13.793, "b": 10.012, "c": 10.082}, "sites": [["Y", "8d", 0.3012, 0, 0], ["Y", "8f", 0, 0.1975, 0.2974], ["Au", "8f", 0, 0.0979, 0.5959], ["Au", "16g", 0.1406, 0.0219, 0.7911], ["Au", "16g", 0.1406, 0.2094, 0.0124], ["Cd", "4a", 0, 0, 0], ["Cd", "8e", 0.25, 0.2314, 0.25]], "relaxed_in": "r²SCAN", "starting_structure": "a calculated one from the Materials Cloud three-dimensional crystals database, as copied in the data set Massive Atomic Diversity"}, "ground_state": {"method": "r²SCAN", "program": "dft", "energy_above_hull_meV_per_atom": 0, "magnetic_order": "none"}, "notes_on_the_results": {"notes": ["At Au1, a coarser mesh of k-points changes the gradient by 8%.", "At Au2, a coarser mesh of k-points changes the gradient by 9%.", "By Löwdin's projections in the DFT code, Au1's d orbitals hold 9.64 electrons, and dxy + dx²−y² − (dxz + dyz)/2 − dz² is 0.00, with z along the axis of Vzz; Au2's d orbitals hold 9.71 electrons, and dxy + dx²−y² − (dxz + dyz)/2 − dz² is −0.01, with z along the axis of Vzz; Au3's d orbitals hold 9.71 electrons, and dxy + dx²−y² − (dxz + dyz)/2 − dz² is −0.01, with z along the axis of Vzz. These counts move charge from anions to cations, so they compare only between sites with like neighbours, and to about 0.03 electron. A positive imbalance makes Vzz more positive, but uneven p orbitals, which aren't counted, often outweigh it.", "The gradient at Au1, Au2 and Au3 is less sure than the known error says. Those of linear gold(I) were 11 to 38% too small, and those of square-planar gold(III) up to 1.9 mm/s off, most of all where the measured one is near zero.", "At Y1, Y2, Cd1 and Cd2, a coarser mesh of k-points may change the gradient by up to a quarter, or by 0.04 × 10²¹ V/m² where it is small."]}, "run_times": {"this_property": ["r²SCAN single point with electric field gradients (34 atoms, 144 k-points): 79 s on 16 vCPUs (Intel Xeon).", "r²SCAN single point with electric field gradients on a coarser k-mesh as a check (34 atoms, 72 k-points): 3.1 min on 4 vCPUs (Intel Xeon).", "r²SCAN single point (34 atoms, 128 k-points): 2.4 min on 16 vCPUs (Intel Xeon).", "Together these used 71 vCPU-minutes."]}}